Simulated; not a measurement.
{"formula": "Hf2CuB2", "space_group": "Cmmm", "property": "optical response and colour of a metal", "method": {"name": "r²SCAN", "program": "dft", "known_error": "In our tests on 21 metals, its reflectance near 633 nm missed the measured one by 4 percentage points in the median, but by 19 to 28 in copper, TiN and AuAl₂, and in an earlier test by 38 in VN."}, "notes": ["The spectrum is that of independent particles, without local fields or spin–orbit coupling. The free electrons' damping isn't calculated, but taken as 0.1 eV. The transitions between bands are smeared by 0.1 eV, and their lifetimes, which would smooth peaks and dips, are left out.", "A reflectance is a flat surface's at normal incidence, and the colour is that of its mirror reflection in daylight. They and ε are means over polarisations. The film is free-standing and has that mean ε, and the sunlight is AM1.5G. The sphere is far smaller than the wavelength, and a value for a range is a mean over photon energy. The dip is the lowest clear local minimum from 390 to 750 nm, and its place is only rough.", "r²SCAN puts the filled d bands of Cu too high, so any transitions from them begin too low, in a true metal by some tenths of an eV.", "The lowest plasmon is taken as the first energy at which ε₁ rises through zero with an ε₂ under 2, or under 5 if that zero is sharp. The strongest peak of energy loss can lie far higher. Over 8 eV ε₁ often grazes zero, so the plasmon can be many eV wide, and another zero could have counted. Its energy hasn't been tested against measurement."], "values": {"unscreened_plasma_energy_of_free_electrons_eV": 4.59, "least_unscreened_plasma_energy_over_polarisations_eV": 4.2, "polarisation_of_plasmon_and_onset": "along a", "lowest_plasmon_eV": 19.79, "interband_onset_eV": null, "reflectance_percent": {"450 nm": 37, "550 nm": 39, "633 nm": 42, "650 nm": 43}, "permittivity_at_633_nm": {"ε1": 1.8, "ε2": 11}, "dip_in_reflectance": {"wavelength_nm": 450, "reflectance_percent": 37}, "interband_ε2": {"0.5 eV": 36, "0.75 eV": 23, "1 eV": 20, "1.25 eV": 17, "1.5 eV": 15, "2 eV": 11, "3 eV": 11, "5 eV": 10}, "colour_CIELAB": {"L*": 69, "a*": 2, "b*": 3, "C*": 3}, "sunlight_absorbed_by_an_opaque_piece_percent": 49, "daylight_through_a_10_nm_film_percent": 38, "width_of_hyperbolic_range_eV": 0.0, "absorption_of_a_small_sphere_in_water_um2_per_um3": {"400 to 700 nm": 16, "700 to 1350 nm": 8.6}, "mean_interband_ε2_from_800_to_2500_nm": 21}, "structure": {"cell": {"a": 3.135, "b": 11.626, "c": 3.473}, "sites": [["Hf", "4i", 0, 0.1363, 0], ["Cu", "2c", 0.5, 0, 0.5], ["B", "4j", 0, 0.287, 0.5]], "relaxed_in": "r²SCAN", "starting_structure": "a calculated one from the Open Quantum Materials Database"}, "ground_state": {"method": "r²SCAN", "program": "dft", "energy_above_hull_meV_per_atom": 40, "magnetic_order": "none"}, "notes_on_the_results": {"notes": ["The free electrons' plasma energy is 4.59 eV (5.2 along a, 4.2 along b and 4.3 along c). The plasmon is given for light polarised along a, where the crystal conducts best. That polarisation's ε₁ first rises through zero at 1.54 eV, but with an ε₂ of 9.0 that is too damped to count as a plasmon. The lowest zero that is sharp, or has little loss, is the plasmon at 19.79 eV.", "Up to 8 eV, the mean ε₂ of the transitions between bands has a local peak of 12 at 3.6 eV. For light polarised along a, the ε₂ of the transitions between bands is already over 1 at 0.3 eV, the lowest energy that is looked at, so no onset is given. A clear window, in which it stays under 1 just above the plasmon, is looked for only where the plasmon lies under 5 eV.", "At 633 nm, by axis, ε is 4.7 + 10i along a, −0.49 + 13i along b and 1.3 + 11i along c. Depending on the polarisation, it reflects 37% along a, 47% along b and 42% along c, a contrast of 11 points by the unrounded values.", "The absorption of a small sphere of it in water has no strong, clear peak between 0.5 and 5 eV, but rises to 40 μm² per μm³ by 5 eV. The sphere's plasmon needs ε₁ near −3.5 and a small ε₂.", "From 6.83 eV to 8 eV, the highest that is looked at, ε₁ is negative for one polarisation and positive for another, and that is the widest of several such stretches. But to count as hyperbolic it has to be larger in size than ε₂ in both, and no such range is 0.05 eV wide. Within that stretch it comes nearest at 7.56 eV, where ε is 1.0 + 6.7i along a, −2.1 + 8.2i along b and 0.07 + 6.2i along c."]}, "run_times": {"this_property": ["r²SCAN single point with independent-particle optics (5 atoms, 972 k-points, 71 bands, k·p interpolation between the k-points): 49 s on 4 vCPUs (AMD EPYC)."]}}